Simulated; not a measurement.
{"series": "Co adatoms on metals' fcc (110) faces", "what_changes": "the substrate's metal", "about": "These values are gathered from the members' own records, and the series may have further members that aren't given here. A pair of members is compared in the methods that have both. The methods disagree on it if two put it in opposite orders, each by more than any stated margin, and it's otherwise too close to tell if one is within that margin. Signs are counted likewise. A percentage is null where the mean size is within the margin. Agreement between methods doesn't show that they're right.", "quantities": [{"quantity": "barrier for hopping, in the easiest direction, in eV", "methods_and_checks": ["Plane-wave PAW in the DFT code. Sites and paths were searched on a learned potential that was corrected to each member's first method, and were converged in every semilocal one, while any hybrid's values are single points. A barrier for hopping is the highest saddle on the lowest route that was found from the adatom's lowest site to a copy of it, less that site's energy. On flat faces, mostly of metals, r²SCAN+rVV10's barriers have a median error of 26% against 87 measurements, which misses our mark of 20%."], "members": [{"member": "Al(110)", "note": "Its own record lists a doubt, and the adatom is only metastable on the surface. A rearranged structure has an adsorption energy of -5.09 eV in r²SCAN+rVV10.", "r²SCAN+rVV10": 0.708, "PBEsol": 0.746, "RPBE": 0.692}, {"member": "Cu(110)", "note": "Its own record lists a doubt, and the adatom is only metastable on the surface.", "r²SCAN+rVV10": 0.352, "PBEsol": 0.36}, {"member": "Rh(110)", "note": "Its own record lists a doubt.", "PBEsol": 0.475, "r²SCAN+rVV10": 0.443, "RPBE": 0.397}, {"member": "Ag(110)", "note": "Its own record lists a doubt, and the adatom is only metastable on the surface.", "r²SCAN+rVV10": 0.315, "PBEsol": 0.344, "RPBE": 0.274}, {"member": "Ir(110)", "note": "Its own record lists a doubt.", "PBEsol": 0.67, "r²SCAN+rVV10": 0.66, "RPBE": 0.56}]}, {"quantity": "barrier for hopping, in any other direction, in eV", "methods_and_checks": ["Plane-wave PAW in the DFT code. Sites and paths were searched on a learned potential that was corrected to each member's first method, and were converged in every semilocal one, while any hybrid's values are single points. A barrier for hopping is the highest saddle on the lowest route that was found from the adatom's lowest site to a copy of it, less that site's energy. On flat faces, mostly of metals, r²SCAN+rVV10's barriers have a median error of 26% against 87 measurements, which misses our mark of 20%."], "members": [{"member": "Al(110)", "note": "Its own record lists a doubt, and the adatom is only metastable on the surface. A rearranged structure has an adsorption energy of -5.09 eV in r²SCAN+rVV10.", "r²SCAN+rVV10": 1.735, "PBEsol": 1.739, "RPBE": 1.449}, {"member": "Cu(110)", "note": "Its own record lists a doubt, and the adatom is only metastable on the surface.", "r²SCAN+rVV10": 1.486, "PBEsol": 1.707, "RPBE": 1.298}, {"member": "Rh(110)", "note": "Its own record lists a doubt.", "PBEsol": 1.456, "r²SCAN+rVV10": 1.363, "RPBE": 1.171}, {"member": "Ag(110)", "note": "Its own record lists a doubt, and the adatom is only metastable on the surface.", "r²SCAN+rVV10": 1.344, "PBEsol": 1.485, "RPBE": 1.08}, {"member": "Ir(110)", "note": "Its own record lists a doubt.", "PBEsol": 1.399, "r²SCAN+rVV10": 1.392, "RPBE": 1.137}], "agreement": {"margin": 0.02, "all methods": {"on_each_member's_sign": {"agree": 5, "disagree": 0}, "on_each_pair's_order": {"agree": 7, "disagree": 3}}, "PBEsol against r²SCAN+rVV10": {"on_each_member's_sign": {"agree": 5, "disagree": 0}, "on_each_pair's_order": {"agree": 7, "disagree": 2, "too_close_to_tell": 1}, "mean_difference": 0.0932, "mean_absolute_difference_as_percent_of_the_mean_size": 6.4, "mean_absolute_difference_in_changes_between_members_as_percent_of_their_mean_size": 62.8}, "RPBE against r²SCAN+rVV10": {"on_each_member's_sign": {"agree": 5, "disagree": 0}, "on_each_pair's_order": {"agree": 8, "disagree": 1, "too_close_to_tell": 1}, "mean_difference": -0.237, "mean_absolute_difference_as_percent_of_the_mean_size": 16.2, "mean_absolute_difference_in_changes_between_members_as_percent_of_their_mean_size": 29.6}}}, {"quantity": "barrier for exchange with a surface atom, in eV", "methods_and_checks": ["Plane-wave PAW in the DFT code. Sites and paths were searched on a learned potential that was corrected to each member's first method, and were converged in every semilocal one, while any hybrid's values are single points. In an exchange the adatom takes a surface atom's place, and that atom becomes the adatom. On flat faces, mostly of metals, r²SCAN+rVV10's barriers have a median error of 26% against 87 measurements, which misses our mark of 20%."], "members": [{"member": "Al(110)", "note": "Its own record lists a doubt, and the adatom is only metastable on the surface. A rearranged structure has an adsorption energy of -5.09 eV in r²SCAN+rVV10.", "r²SCAN+rVV10": 0.471, "PBEsol": 0.408, "RPBE": 0.413}, {"member": "Cu(110)", "note": "Its own record lists a doubt, and the adatom is only metastable on the surface.", "r²SCAN+rVV10": 0.358, "PBEsol": 0.37, "RPBE": 0.3}, {"member": "Rh(110)", "note": "Its own record lists a doubt.", "PBEsol": 0.841, "r²SCAN+rVV10": 0.595, "RPBE": 0.707}, {"member": "Ag(110)", "note": "Its own record lists a doubt, and the adatom is only metastable on the surface.", "r²SCAN+rVV10": 0.282, "PBEsol": 0.329, "RPBE": 0.226}, {"member": "Ir(110)", "note": "Its own record lists a doubt.", "PBEsol": 1.232, "r²SCAN+rVV10": 1.158, "RPBE": 1.082}], "agreement": {"margin": 0.02, "all methods": {"on_each_member's_sign": {"agree": 5, "disagree": 0}, "on_each_pair's_order": {"agree": 10, "disagree": 0}}, "PBEsol against r²SCAN+rVV10": {"on_each_member's_sign": {"agree": 5, "disagree": 0}, "on_each_pair's_order": {"agree": 10, "disagree": 0}, "mean_difference": 0.0632, "mean_absolute_difference_as_percent_of_the_mean_size": 15.4, "mean_absolute_difference_in_changes_between_members_as_percent_of_their_mean_size": 34.2}, "RPBE against r²SCAN+rVV10": {"on_each_member's_sign": {"agree": 5, "disagree": 0}, "on_each_pair's_order": {"agree": 10, "disagree": 0}, "mean_difference": -0.0272, "mean_absolute_difference_as_percent_of_the_mean_size": 12.6, "mean_absolute_difference_in_changes_between_members_as_percent_of_their_mean_size": 19.0}}}, {"quantity": "adsorption energy, in eV", "methods_and_checks": ["Plane-wave PAW in the DFT code. Sites and paths were searched on a learned potential that was corrected to each member's first method, and were converged in every semilocal one, while any hybrid's values are single points. An adsorption energy is from the clean slab and the free atom, and is negative where the atom binds. Against 26 measured adsorption energies of metal atoms, nearly all on metals, r²SCAN+rVV10's median error is 26% (0.53 eV; always guessing the measured median gives 15%), and it binds too strongly in 21. That misses our mark of 10%."], "members": [{"member": "Al(110)", "note": "Its own record lists a doubt, and the adatom is only metastable on the surface. A rearranged structure has an adsorption energy of -5.09 eV in r²SCAN+rVV10.", "r²SCAN+rVV10": -4.492, "PBEsol": -5.821, "RPBE": -4.432}, {"member": "Cu(110)", "note": "Its own record lists a doubt, and the adatom is only metastable on the surface.", "r²SCAN+rVV10": -3.781, "PBEsol": -4.135, "RPBE": -2.979}, {"member": "Rh(110)", "note": "Its own record lists a doubt.", "PBEsol": -5.188, "r²SCAN+rVV10": -4.551, "RPBE": -3.85}, {"member": "Ag(110)", "note": "Its own record lists a doubt, and the adatom is only metastable on the surface.", "r²SCAN+rVV10": -3.291, "PBEsol": -3.526, "RPBE": -2.447}, {"member": "Ir(110)", "note": "Its own record lists a doubt.", "PBEsol": -5.591, "r²SCAN+rVV10": -5.01, "RPBE": -4.232}], "agreement": {"margin": 0.02, "all methods": {"on_each_member's_sign": {"agree": 5, "disagree": 0}, "on_each_pair's_order": {"agree": 8, "disagree": 2}}, "PBEsol against r²SCAN+rVV10": {"on_each_member's_sign": {"agree": 5, "disagree": 0}, "on_each_pair's_order": {"agree": 8, "disagree": 2}, "mean_difference": -0.627, "mean_absolute_difference_as_percent_of_the_mean_size": 14.8, "mean_absolute_difference_in_changes_between_members_as_percent_of_their_mean_size": 58.7}, "RPBE against r²SCAN+rVV10": {"on_each_member's_sign": {"agree": 5, "disagree": 0}, "on_each_pair's_order": {"agree": 8, "disagree": 2}, "mean_difference": 0.637, "mean_absolute_difference_as_percent_of_the_mean_size": 15.1, "mean_absolute_difference_in_changes_between_members_as_percent_of_their_mean_size": 39.7}}}]}